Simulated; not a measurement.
{"formula": "SrCoNiSi2", "space_group": "I-4m2", "property": "relaxed structure and formation energy", "method": {"name": "r²SCAN", "program": "dft", "known_error": "On magnetic metals in our tests, it missed measured formation enthalpies by 0.08 eV per atom and volumes by 2% on average. Its competing phases and elements may have used any of our builds. Put on one zero, their energies agreed within 0.13 meV per atom in nine of ten, but about one magnetic run in fifty ended in another state."}, "notes": ["A learned potential took the relaxation's first steps, and DFT finished it. No distortion of lower symmetry was looked for, except any that an order of spins or orbitals brings, so the crystal may be unstable against one.", "The hull is built from a list of measured and predicted phases of these elements, in the same method. Most of those were relaxed by a learned potential and then loosely by DFT, which in a few left the potential's cell as it was.", "In our tests the cohesive energies of 22 transition metals missed by 0.4 eV per atom on average, and a compound carries its elements' errors in proportion.", "The states at the Fermi level are averaged over about 0.1 eV.", "Our list of phases has no other structure of this formula, so none was compared.", "r²SCAN puts the magnetic metals Cr, Fe and Co too low in energy beside many of their compounds, so one that has been made can seem unstable, most of all where that element is among its competing phases. In our tests, the formation energies of CoSb, Co₂P, Zr₂Co, HfCo₂, FeGe, FeSi and Cr₃Si lay about 0.1 to 0.2 eV per atom above measured ones, but those of Pt's alloys with Cr or Fe (CrPt₃, FePt, FePt₃ and Fe₃Pt) lay about as far below.", "r²SCAN can give a metal moments that are too large, or that the real one lacks, and can choose the wrong order."], "structure": {"cell": {"a": 4.015, "c": 10.377}, "sites": [["Sr", "2a", 0, 0, 0], ["Co", "2c", 0, 0.5, 0.25], ["Ni", "2d", 0, 0.5, 0.75], ["Si", "4e", 0, 0, 0.3545]], "relaxed_in": "r²SCAN", "before_relaxation": {"source": "a calculated one from the Alexandria database", "space_group": "I-4m2", "cell": {"a": 4.03, "c": 10.368}, "sites": [["Sr", "2a", 0, 0, 0], ["Co", "2c", 0, 0.5, 0.25], ["Ni", "2d", 0, 0.5, 0.75], ["Si", "4e", 0, 0, 0.3571]]}}, "values": {"formation_energy_eV_per_atom": -0.508, "energy_above_hull_meV_per_atom": 15, "cohesive_energy_eV_per_atom": 4.61, "band_gap_eV": 0.0, "states_at_fermi_level_per_eV_per_atom": 0.4, "unenhanced_sommerfeld_coefficient_mJ_per_K2_per_mol_of_atoms": 0.95, "density_g_per_cm3": 5.19, "volume_Å3_per_atom": 16.73, "magnetic_order": "antiferromagnetic", "kind_of_order_is_decided_in_this_method": true, "net_moment_μB_per_formula_unit": 0.0, "dimensions_of_bonding": 3, "is_polar": false, "nearest_neighbours_Å": {"Co–Si": 2.28, "Ni–Si": 2.28, "Sr–Si": 3.22}, "neighbours": {"Sr": "8 Si at 3.22 Å, 4 Co at 3.28 Å and 4 Ni at 3.28 Å [2 more Si at 3.68 Å]", "Co": "4 Si at 2.28 Å, 4 Ni at 2.84 Å and 4 Sr at 3.28 Å", "Ni": "4 Si at 2.28 Å, 4 Co at 2.84 Å and 4 Sr at 3.28 Å", "Si": "2 Co at 2.28 Å, 2 Ni at 2.28 Å, 1 Si at 3.02 Å and 4 Sr at 3.22 Å [1 more Sr at 3.68 Å]"}, "lowest_mixture_of_other_formulas": [{"formula": "SrNiSi", "space_group": "P2_13", "share_of_atoms": 0.6, "formation_energy_eV_per_atom": -0.552, "structure_is_by_analogy": true}, {"formula": "CoSi", "space_group": "P2_13", "share_of_atoms": 0.4, "formation_energy_eV_per_atom": -0.479, "structure_is_from": "the Materials Project"}], "energy_above_that_mixture_meV_per_atom": 15}, "notes_on_the_results": {"notes": ["The formation energy is relative to fcc Sr (ferromagnetic in r²SCAN, unlike the real metal; the moments lower that metal by about 8 meV per Sr atom), ferromagnetic fcc Co (lower in r²SCAN than its usual form), ferromagnetic fcc Ni and diamond Si."]}, "run_times": {"relaxation_and_ground_state": ["The learned potential PET-OMat, first guess at the structure, which DFT may not use (5 atoms): 6 s on 4 vCPUs (Intel Xeon).", "r²SCAN single point, 8 runs: from 9 s (5 atoms, 128 k-points, spin-polarised) to 33 s (10 atoms, 256 k-points, spin-polarised, light settings) on 4 vCPUs (AMD EPYC), summing to 2.6 min.", "r²SCAN single point, 4 runs (spin-polarised): from 12 s (10 atoms, 576 k-points) to 27 s (20 atoms, 144 k-points, light settings) on 16 vCPUs (AMD EPYC), summing to 68 s.", "r²SCAN relaxation (5 atoms, 512 k-points, spin-polarised, 6 steps): 30 s on 4 vCPUs (AMD EPYC).", "r²SCAN relaxation, 2 runs (5 atoms, spin-polarised, 6 steps): 14 s (1,125 k-points) and 16 s (1,152 k-points) on 16 vCPUs (AMD EPYC).", "r²SCAN single point with band energies (10 atoms, 576 k-points, bands at 148 k-points, spin-polarised): 35 s on 16 vCPUs (AMD EPYC).", "Together these used 48 vCPU-minutes."]}}